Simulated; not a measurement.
{"formula": "Rh3Ir2Pt3", "space_group": "Immm", "property": "plasma frequency and Fermi velocity", "method": {"name": "r²SCAN", "program": "The DFT code and BoltzTraP2 26.3.1", "known_error": "In our tests on 28 metals, its plasma frequencies missed the measured ones by 13% in the median and were mostly too high, most of all in the magnets Fe and FeSn, at 1.7 and 2.6 times the measured."}, "notes": ["The sums over the Fermi surface are at 300 K, without spin–orbit coupling. The plasma frequency is Drude's, unscreened. All electrons are taken to have one mean free path λ, which isn't calculated. Correlations that make electrons heavier are left out."], "caution": "Some of these results are doubtful; see the notes after them.", "values": {"plasma_frequency_eV": 7.17, "rms_fermi_velocity_1e5_m_per_s": 4.76, "resistivity_times_mean_free_path_1e-16_ohm_m2": 4.98, "lowest_plasma_frequency_eV": 6.65, "highest_plasma_frequency_eV": 7.42, "resistivity_times_mean_free_path_along_best_axis_1e-16_ohm_m2": 4.62, "resistivity_times_mean_free_path_along_worst_axis_1e-16_ohm_m2": 5.8}, "structure": {"cell": {"a": 3.858, "b": 3.86, "c": 15.495}, "sites": [["Rh", "2a", 0, 0, 0], ["Rh", "4j", 0.5, 0, 0.3712], ["Ir", "4i", 0, 0, 0.2503], ["Pt", "2c", 0.5, 0.5, 0], ["Pt", "4j", 0.5, 0, 0.1267]], "relaxed_in": "r²SCAN", "starting_structure": "a calculated one from the Alexandria database"}, "ground_state": {"method": "r²SCAN", "program": "dft", "energy_above_hull_meV_per_atom": 35, "magnetic_order": "none"}, "notes_on_the_results": {"notes": ["The plasma frequency is 7.42 eV along a, 7.40 along b and 6.65 along c, with a root mean square of 7.17. On their own k-mesh, these sums have 1.25 states per eV and atom at the Fermi level.", "The resistivity times λ is 4.62 × 10⁻¹⁶ Ω m² along a, 4.69 along b and 5.80 along c, with a harmonic mean of 4.98.", "A check of the slopes at some points suggests that the interpolation makes the plasma frequency about 4% too low."]}, "run_times": {"this_property": ["r²SCAN single point with band energies (8 atoms, 384 k-points, bands at 110 k-points): 21 s on 4 vCPUs (AMD EPYC).", "r²SCAN single point with band energies, 28 runs (8 atoms, 384 k-points): from 11 s (bands at 320 k-points) to 41 s (bands at 994 k-points) on 16 vCPUs (AMD EPYC), summing to 8.5 min.", "BoltzTraP2, band interpolation and Boltzmann transport, 4 runs (8 atoms, 14 bands): from 9 s (110 irreducible k-points) to 30 s (1,972 irreducible k-points) on 4 vCPUs (AMD EPYC), summing to 61 s.", "BoltzTraP2, band interpolation and Boltzmann transport, 2 runs (8 atoms, 14 bands): 2.0 min (6,084 irreducible k-points) and 11 min (12,926 irreducible k-points) on 32 vCPUs.", "Together these used 9.0 vCPU-hours."]}}